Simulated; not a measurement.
{"formula": "TiCr2", "space_group": "P6_3/mmc", "property": "relaxed structure and ground state", "method": {"name": "RPBE", "program": "dft", "in_general": "The crystal is relaxed with density functional theory in a plane-wave PAW code, using RPBE, a GGA functional, with spin. DFT starts from a learned potential's guess (PET-MAD or PET-OMat) where that lies near the starting structure, and from the starting structure too where the guess goes far. A few collinear magnetic orders are tried wherever a moment survives, and the relaxation keeps the starting symmetry unless such an order lowers it. All this is at 0 K, for perfectly ordered crystals, without zero-point energy, spin–orbit coupling, a Hubbard U or long-range dispersion forces."}, "values": {"volume_Å3_per_atom": 13.76, "density_g_per_cm3": 6.11, "formation_energy_eV_per_atom": -0.077, "band_gap_eV": 0.0, "magnetic_order": "none"}, "structure": {"cell": {"a": 4.916, "c": 7.891}, "sites": [["Ti", "4f", "1/3", "2/3", 0.0605], ["Cr", "2a", 0, 0, 0], ["Cr", "6h", 0.83, 0.66, 0.25]], "relaxed_in": "RPBE", "starting_structure": "a measured one from the Crystallography Open Database", "before_relaxation": {"space_group": "P6_3/mmc", "cell": {"a": 4.932, "c": 8.005}, "sites": [["Ti", "4f", "1/3", "2/3", 0.0625], ["Cr", "2a", 0, 0, 0], ["Cr", "6h", 0.833, 0.666, 0.25]]}}, "measured": ["Measured at an unlisted temperature: a = 4.932 Å and c = 8.005 Å (Dopovidi Akademii Nauk Ukrains'koi RSR, Seriya A: Fiziko-Tekhnichni ta Matematichni Nauki, page 837, 1970; COD 1525361). The relaxed volume is 2.1% smaller. In the measured cell, the relaxed fractional coordinates put every atom within 0.03 Å of its measured place."], "notes_on_the_results": {"notes": ["Relaxed TiCr₂: space group P6_3/mmc, 12 atoms in the primitive cell, 13.76 Å³ per atom, 6.11 g/cm³", "Neighbours: Ti has 12 Cr (3 at 2.82 and 9 at 2.88 Å) and 4 Ti at 2.99 Å. Cr1 has 6 Cr at 2.45 Å and 6 Ti at 2.88 Å [icosahedron]. Cr2 has 6 Cr (2 at 2.41, 2 at 2.45 and 2 at 2.51 Å) and 6 Ti (2 at 2.82 and 4 at 2.88 Å) [icosahedron].", "Formation energy: −0.077 eV per atom, from hcp Ti (space group P6_3/mmc) and antiferromagnetic bcc Cr (space group Im-3m).", "Magnetism: no moments. No lower state came from starting with parallel or opposed spins.", "Band gap (RPBE): none, so it is a metal. The density of states at the Fermi level, averaged over about 0.1 eV, is 0.60 per eV per atom."]}, "run_times": {"this_calculation": ["RPBE single point, 14 runs (12 atoms): from 5 s (245 k-points, light settings) to 42 s (245 k-points, spin-polarised, light settings) on 4 vCPUs (AMD EPYC), summing to 3.2 min.", "RPBE single point, 6 runs (spin-polarised, light settings): from 13 s to 28 s (both of those: 24 atoms, 120 k-points) on 16 vCPUs (AMD EPYC), summing to 1.9 min.", "RPBE relaxation (12 atoms, 320 k-points, 6 steps): 15 s on 4 vCPUs (AMD EPYC).", "RPBE relaxation (12 atoms, 700 k-points, 4 steps): 7 s on 16 vCPUs (AMD EPYC).", "RPBE single point with band energies (12 atoms, 320 k-points, bands at 138 k-points): 22 s on 4 vCPUs (AMD EPYC).", "Together these used 47 vCPU-minutes."]}}